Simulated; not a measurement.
{"material": "amorphous SiO₂/largely crystalline HfO₂ with an oxide layer of 75% Sr and 25% Lu", "family": "dipole layers between amorphous silica and largely crystalline hafnia", "design": {"dopant": "Sr", "codopant": "Lu", "share": 25}, "added_cations_1e14_per_cm2": {"Lu": 1.81, "Sr": 5.44}, "method": "Learned potentials made this structure. NEP89 quenched the two films, and PET-MAD relaxed them, and then, with every mass set to 25 u, melted the middle of the stack at 5000 K, held it at 3200 K for 4.5 ps, cooled it to 1400 K in 9 ps and then to 100 K, and relaxed it. r²SCAN at 500 eV (PAW, Γ point, dipole correction) then relaxed it for up to 12 steps, towards 0.12 eV/Å. Atoms tagged 0 stayed where the potentials put them, and those tagged 2 moved as one body. The undoped stacks' and crystalline oxides' values were calculated beforehand in the DFT code, with the same PAW files. A threshold shift is the vacuum step of a blank, which is the same stack with a layer of HfO₂, less this stack's.", "check_against_measurements": "This method missed its check: for six elements, differences between mean shifts were 0.32 V off, where 0.25 was allowed and predicting no change gives 0.44. That supports a large change's direction, and not its size. The other quantities are unchecked. No measured shift was compared for Lu. Measured with Sr alone, in other stacks: the most negative of five caps of unknown dose (Kirsch et al., Applied Physics Letters, 2008), whose shifts were 0.25 to 0.6 V in size (Sivasubramani et al., VLSI Symposium 2007).", "limits": "There is no silicon channel, gate metal or fixed charge, and the layer was put at the interface by hand. The potentials have no explicit long-range electrostatics. PET-MAD's energies favour large dipoles more than r²SCAN's do, so it probably exaggerates differences between layers. The slab's free faces can set its gap. The melt's height is fixed by an assumed volume for each oxide, which the added thickness mostly repeats.", "note": "This is one small glass. Its step scatters from glass to glass by 0.6 to 1.2 V, depending on the layer, so only the mean of many is a prediction. A state's shares are as the DFT code divides it among the atoms, and another division would give other shares.", "zero_of_the_shifts": "The blank only adds HfO₂ to HfO₂, which should shift nothing, yet its vacuum step lies 0.26 ± 0.05 V from that of the stack with no layer, for an unknown cause. So the zero of these shifts is unsure by about that much, and those from the blank were mostly more negative than the measured ones.", "threshold_shift_of_all_cells_V": {"mean": -1.041, "standard_error": 0.085, "cells": 128, "mean_from_the_stack_with_no_layer": -0.776}, "r2SCAN": {"vacuum_step_hafnia_less_silica_eV": -0.846, "slab_gap_eV": 4.408, "highest_filled_state_shares": {"Si": 0.0, "O": 0.95, "Hf": 0.04, "Sr": 0.0, "Lu": 0.01}, "lowest_empty_state_shares": {"Si": 0.08, "O": 0.66, "Hf": 0.13, "Sr": 0.08, "Lu": 0.05}, "threshold_shift_V": -1.556, "largest_force_left_eV_per_angstrom": 0.094, "dopants": {"Lu": {"effective_coordination_number": 5.24, "oxygen_bond_angstrom": 2.2, "share_of_its_oxygens_on_Si": 0.42, "share_of_its_oxygens_on_Hf": 0.75}, "Sr": {"effective_coordination_number": 5.36, "oxygen_bond_angstrom": 2.528, "share_of_its_oxygens_on_Si": 0.28, "share_of_its_oxygens_on_Hf": 0.84}}, "Si_O_Si_bridges": 42, "oxygens_on_one_Si": 12, "O_O_bonds": 0}, "structure_from_the_learned_potentials": {"cell_angstrom": [10.5, 10.5, 29.0], "elements": "Si O O O O O Si Si Si O O Si O O O O Si O Si O O Si Si O O O Si O O Si O O Si Si O Si O Si O O Si Si Si O O O O O Si O O O O O O O O O Si O O O Si O Si O Si O O O Si O Hf Hf Hf O O O O O O O O O O O O Hf Hf Hf O O Hf Hf Hf O Hf Hf O Hf Hf O O O O O Hf O O O Hf Hf O Hf O O O Hf O Hf O O O O O O O O Hf O O O O O O Hf Hf Hf O Hf O O O O O Sr O O Lu Sr O Sr O O Sr O Lu Sr O O Sr", "tags": "11100010111010010101100000010100011110001100100101010010101101101001010122221122211221111112112221212121112211112111221221111222221221212221112211111111111111111", "positions_angstrom": [[9.954, 5.731, 11.106], [9.15, 5.166, 9.785], [4.221, 10.035, 9.768], [1.648, 9.165, 5.559], [3.771, 7.743, 5.181], [7.476, 1.032, 5.822], [3.177, 1.809, 12.229], [8.667, 5.42, 8.235], [5.051, 5.207, 11.612], [10.344, 10.133, 12.586], [5.817, 3.865, 11.036], [5.131, 8.196, 5.968], [2.041, 9.441, 11.138], [7.151, 5.95, 8.115], [3.136, 3.356, 7.124], [5.925, 6.45, 10.932], [9.757, 3.975, 6.213], [8.082, 8.275, 14.982], [4.71, 3.02, 7.096], [3.503, 5.087, 11.199], [2.02, 4.494, 9.156], [0.182, 9.459, 6.175], [2.316, 7.725, 5.877], [6.136, 0.165, 7.844], [9.752, 8.157, 5.838], [8.655, 4.036, 7.401], [6.038, 0.501, 6.284], [3.856, 0.32, 12.366], [9.465, 2.635, 5.407], [2.406, 5.697, 10.19], [4.958, 1.707, 6.158], [1.26, 6.576, 5.458], [10.224, 6.617, 6.022], [3.649, 9.661, 11.262], [1.981, 10.214, 16.884], [5.235, 2.565, 10.225], [5.158, 5.486, 13.211], [5.891, 5.716, 7.126], [1.317, 1.88, 8.426], [0.708, 3.971, 6.93], [5.806, 10.357, 9.427], [1.548, 8.735, 16.39], [0.189, 0.71, 8.584], [9.818, 6.382, 7.594], [6.994, 8.098, 12.707], [0.458, 9.828, 7.751], [9.933, 0.17, 5.459], [6.16, 1.203, 10.312], [9.016, 1.282, 6.175], [3.743, 2.323, 10.789], [6.062, 6.858, 5.952], [10.484, 0.385, 10.135], [9.345, 1.273, 7.796], [4.539, 5.926, 8.018], [3.186, 7.102, 9.77], [2.402, 7.455, 7.487], [10.076, 4.612, 12.338], [9.585, 5.311, 5.284], [0.884, 0.041, 11.448], [9.186, 7.023, 11.652], [4.741, 8.423, 7.539], [4.536, 8.428, 11.848], [6.654, 8.618, 14.296], [5.104, 2.772, 8.64], [6.044, 8.014, 11.352], [5.697, 9.625, 5.462], [1.774, 3.389, 7.995], [0.999, 6.156, 10.798], [5.662, 4.224, 6.526], [1.563, 1.463, 11.939], [3.788, 7.325, 8.294], [6.528, 9.041, 10.161], [4.335, 4.533, 23.379], [7.835, 9.785, 23.397], [6.084, 1.868, 22.282], [7.835, 0.753, 22.005], [2.543, 7.241, 20.191], [7.281, 10.095, 18.483], [6.086, 8.491, 23.767], [4.336, 3.28, 21.794], [7.838, 8.535, 21.812], [5.518, 7.704, 14.96], [3.458, 2.703, 13.473], [6.082, 5.68, 23.812], [6.081, 0.434, 23.818], [0.739, 3.345, 14.737], [5.962, 2.085, 20.069], [0.768, 5.188, 14.101], [4.17, 8.474, 19.634], [3.892, 6.518, 14.59], [6.099, 7.743, 19.982], [4.335, 0.752, 21.997], [9.434, 6.961, 16.257], [0.691, 3.219, 19.62], [4.334, 9.787, 23.394], [0.834, 0.754, 21.998], [0.834, 4.534, 23.385], [6.073, 1.155, 18.176], [4.337, 8.532, 21.811], [7.007, 1.459, 14.77], [7.833, 4.532, 23.383], [2.313, 9.75, 19.766], [2.585, 0.437, 23.815], [9.817, 9.676, 19.452], [1.031, 2.027, 18.009], [9.795, 4.377, 18.861], [2.586, 7.123, 22.292], [9.581, 3.241, 23.758], [9.629, 2.13, 20.212], [7.777, 2.282, 17.924], [2.476, 6.096, 17.566], [0.756, 8.368, 19.776], [9.588, 8.493, 23.768], [8.05, 8.587, 19.577], [4.105, 2.254, 18.107], [0.688, 5.696, 16.261], [7.835, 6.008, 21.999], [9.584, 1.871, 22.286], [9.808, 6.525, 14.208], [9.586, 7.124, 22.293], [2.586, 5.681, 23.812], [1.163, 7.807, 17.779], [9.607, 7.245, 20.234], [2.582, 4.574, 18.875], [4.043, 7.222, 18.063], [2.586, 3.241, 23.75], [0.83, 3.281, 21.801], [9.586, 0.436, 23.819], [2.585, 1.87, 22.281], [7.834, 3.281, 21.797], [3.667, 5.241, 16.092], [9.584, 5.681, 23.813], [0.836, 6.006, 21.998], [4.522, 10.212, 18.617], [0.835, 8.531, 21.811], [4.328, 3.525, 19.654], [0.835, 9.788, 23.393], [6.085, 7.123, 22.291], [6.084, 3.239, 23.752], [2.674, 0.769, 18.569], [5.905, 4.587, 19.161], [2.577, 2.12, 20.186], [4.336, 6.006, 21.994], [2.585, 8.493, 23.765], [5.69, 1.615, 16.21], [3.186, 2.724, 15.744], [8.844, 1.275, 15.334], [8.153, 5.464, 16.045], [9.428, 8.352, 13.248], [6.253, 6.338, 17.538], [2.687, 7.799, 15.711], [9.514, 0.387, 17.477], [8.371, 7.593, 17.849], [2.354, 6.102, 13.491], [9.851, 2.155, 13.164], [0.121, 8.728, 15.617], [7.899, 3.503, 19.619], [7.659, 5.267, 13.557], [6.451, 10.178, 14.082], [7.49, 2.916, 13.59], [9.571, 3.51, 16.587]]}, "structure_after_r2SCAN": {"cell_angstrom": [10.5, 10.5, 29.0], "elements": "Si O O O O O Si Si Si O O Si O O O O Si O Si O O Si Si O O O Si O O Si O O Si Si O Si O Si O O Si Si Si O O O O O Si O O O O O O O O O Si O O O Si O Si O Si O O O Si O Hf Hf Hf O O O O O O O O O O O O Hf Hf Hf O O Hf Hf Hf O Hf Hf O Hf Hf O O O O O Hf O O O Hf Hf O Hf O O O Hf O Hf O O O O O O O O Hf O O O O O O Hf Hf Hf O Hf O O O O O Sr O O Lu Sr O Sr O O Sr O Lu Sr O O Sr", "tags": "11100010111010010101100000010100011110001100100101010010101101101001010122221122211221111112112221212121112211112111221221111222221221212221112211111111111111111", "positions_angstrom": [[9.903, 5.832, 11.071], [9.109, 5.19, 9.784], [4.172, 10.052, 9.73], [1.648, 9.165, 5.559], [3.771, 7.743, 5.181], [7.476, 1.032, 5.822], [3.124, 1.824, 12.182], [8.667, 5.42, 8.235], [4.955, 5.199, 11.614], [10.291, 10.193, 12.586], [5.74, 3.857, 11.058], [5.131, 8.196, 5.968], [1.979, 9.466, 11.109], [7.151, 5.95, 8.115], [3.136, 3.356, 7.124], [5.85, 6.426, 10.92], [9.757, 3.975, 6.213], [7.878, 8.36, 14.966], [4.71, 3.02, 7.096], [3.421, 5.07, 11.175], [1.986, 4.505, 9.141], [0.182, 9.459, 6.175], [2.316, 7.725, 5.877], [6.136, 0.165, 7.844], [9.752, 8.157, 5.838], [8.655, 4.036, 7.401], [6.038, 0.501, 6.284], [3.791, 0.331, 12.33], [9.465, 2.635, 5.407], [2.356, 5.719, 10.165], [4.958, 1.707, 6.158], [1.26, 6.576, 5.458], [10.224, 6.617, 6.022], [3.588, 9.68, 11.221], [1.749, 10.304, 16.728], [5.193, 2.56, 10.224], [5.021, 5.528, 13.202], [5.891, 5.716, 7.126], [1.317, 1.88, 8.426], [0.708, 3.971, 6.93], [5.766, 10.356, 9.417], [1.316, 8.83, 16.234], [0.189, 0.71, 8.584], [9.818, 6.382, 7.594], [6.895, 8.087, 12.672], [0.458, 9.828, 7.751], [9.933, 0.17, 5.459], [6.115, 1.193, 10.319], [9.016, 1.282, 6.175], [3.683, 2.307, 10.728], [6.062, 6.858, 5.952], [10.439, 0.4, 10.126], [9.345, 1.273, 7.796], [4.539, 5.926, 8.018], [3.177, 7.11, 9.763], [2.402, 7.455, 7.487], [9.984, 4.716, 12.295], [9.585, 5.311, 5.284], [0.833, 0.069, 11.445], [9.161, 7.153, 11.574], [4.741, 8.423, 7.539], [4.458, 8.434, 11.798], [6.483, 8.683, 14.221], [5.104, 2.772, 8.64], [5.962, 7.997, 11.313], [5.697, 9.625, 5.462], [1.774, 3.389, 7.995], [0.947, 6.211, 10.721], [5.662, 4.224, 6.526], [1.509, 1.496, 11.915], [3.788, 7.325, 8.294], [6.467, 9.02, 10.127], [4.059, 4.602, 23.228], [7.559, 9.854, 23.246], [5.808, 1.937, 22.131], [7.559, 0.822, 21.854], [2.263, 7.292, 20.003], [7.026, 10.173, 18.342], [5.81, 8.56, 23.616], [4.06, 3.348, 21.643], [7.562, 8.603, 21.661], [5.308, 7.812, 14.871], [3.442, 2.736, 13.402], [5.806, 5.749, 23.661], [5.805, 0.503, 23.667], [0.572, 3.416, 14.645], [5.7, 2.153, 19.918], [0.605, 5.275, 14.066], [3.909, 8.557, 19.482], [3.691, 6.609, 14.517], [5.831, 7.817, 19.836], [4.059, 0.821, 21.846], [9.22, 7.038, 16.187], [0.432, 3.284, 19.484], [4.058, 9.856, 23.243], [0.558, 0.822, 21.847], [0.558, 4.603, 23.234], [5.825, 1.231, 18.024], [4.061, 8.601, 21.66], [6.794, 1.533, 14.602], [7.557, 4.601, 23.232], [2.057, 9.822, 19.616], [2.308, 0.506, 23.664], [9.546, 9.75, 19.318], [0.769, 2.104, 17.867], [9.55, 4.46, 18.724], [2.31, 7.191, 22.14], [9.305, 3.31, 23.607], [9.361, 2.204, 20.056], [7.525, 2.371, 17.775], [2.234, 6.184, 17.506], [0.486, 8.455, 19.635], [9.312, 8.562, 23.617], [7.781, 8.66, 19.448], [3.864, 2.322, 17.957], [0.487, 5.76, 16.198], [7.559, 6.077, 21.848], [9.308, 1.94, 22.135], [9.624, 6.593, 14.146], [9.31, 7.193, 22.142], [2.31, 5.75, 23.661], [0.907, 7.911, 17.619], [9.347, 7.319, 20.083], [2.34, 4.634, 18.76], [3.803, 7.34, 17.901], [2.31, 3.31, 23.599], [0.554, 3.349, 21.65], [9.31, 0.505, 23.668], [2.309, 1.939, 22.13], [7.558, 3.35, 21.646], [3.448, 5.346, 16.02], [9.308, 5.75, 23.662], [0.56, 6.074, 21.847], [4.272, 10.294, 18.484], [0.559, 8.6, 21.66], [4.08, 3.584, 19.519], [0.558, 9.856, 23.242], [5.809, 7.192, 22.14], [5.807, 3.308, 23.6], [2.426, 0.841, 18.427], [5.639, 4.654, 19.005], [2.315, 2.185, 20.036], [4.06, 6.075, 21.843], [2.309, 8.562, 23.614], [5.482, 1.677, 16.048], [2.986, 2.825, 15.648], [8.609, 1.306, 15.192], [7.956, 5.54, 15.928], [9.282, 8.457, 13.244], [6.004, 6.41, 17.386], [2.454, 7.911, 15.536], [9.249, 0.48, 17.369], [8.105, 7.652, 17.74], [2.197, 6.127, 13.391], [9.71, 2.21, 13.083], [-0.103, 8.807, 15.446], [7.647, 3.588, 19.476], [7.531, 5.357, 13.447], [6.302, 10.233, 13.902], [7.37, 3.013, 13.481], [9.341, 3.576, 16.462]]}, "run_times": ["melt and quench of 2 cells with the learned potential PET-MAD, 64 runs (161 atoms): 2,335 to 5,266 s each on 4 vCPUs (AMD EPYC, Intel Xeon).", "r²SCAN relaxation, 128 runs (161 atoms): 110 to 1,275 s each on 16 vCPUs (AMD EPYC, Intel Xeon).", "HSE06 single point, 4 runs (161 atoms): 382 to 676 s each on 16 vCPUs (AMD EPYC)."]}